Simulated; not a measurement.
{"formula": "La(OH)3", "space_group": "P6_3/m", "property": "orbital make-up of the electronic states", "method": {"name": "r²SCAN, with Löwdin's projections of the states", "program": "our DFT code", "known_error": "In our tests on 61 crystals, our DFT code and VASP agreed within 0.05 eV on a centre and 1 point on a share nine times in ten, but another choice of orbitals often changes a share by 10 to 60% of itself, and typically moves a centre by 0.1 eV, or by 0.3 for an early metal's d and 0.7 for a metal's p."}, "notes": ["Our DFT code projects the states on free atoms' orbitals, made orthogonal by Löwdin's method, and our own script averages over energy, so counts and shares are approximate.", "A shell's centre is the mean energy of the middle 80% of its filled states, over all its element's atoms, and its marks are the means around their 10% and 90% points. Its count includes its share of the bonds, so a formally empty shell has one too.", "What a shell has below the lowest energy that is counted, as in the 2s bands of N, O and F, is left out, so its count can be short.", "Energies are from the valence-band top, and states are counted down to −12 eV. A shell may have gaps between its marks, so its centre is a mean and needn't be a level. Weight in a distant band can pull a mark far out, and the centre too.", "The shares of the highest filled and the lowest empty state are means over any states that are degenerate with them. Those within 0.3 eV can differ, since a flatter band nearby can outweigh that state.", "The d shell of La is wide enough to take in part of the neighbours' states, so its weight in the filled states can be too high.", "The f shell of La is empty in the free atom, so its count is mixed in from other states, and its weight in the filled states depends much on the projection.", "r²SCAN puts the empty f levels of La too low, so their share of the lowest empty states can be too high.", "The remaining notes are on the crystal's structure and ground state.", "The gap in r²SCAN is typically 20 to 30% too narrow, by our tests."], "caution": "Some of these results are doubtful; see the notes after them.", "structure": {"cell": {"a": 6.552, "c": 3.84}, "sites": [["La", "2c", "1/3", "2/3", 0.25], ["O", "6h", 0.3913, 0.082, 0.25], ["H", "6h", 0.2762, 0.1324, 0.25]], "relaxed_in": "r²SCAN", "starting_structure": "a calculated one from the Materials Project"}, "values": {"filled_shells": {"La 5d": {"electrons_per_atom": 1.1, "centre_eV": -2.61, "lower_mark_eV": -5.4, "upper_mark_eV": -1.2}, "La 4f": {"electrons_per_atom": 0.2, "centre_eV": -1.68, "lower_mark_eV": -5.0, "upper_mark_eV": -0.6}, "O 2p": {"electrons_per_atom": 4.9, "centre_eV": -2.27, "lower_mark_eV": -5.3, "upper_mark_eV": -0.7}, "H 1s": {"electrons_per_atom": 0.3, "centre_eV": -5.07, "lower_mark_eV": -5.5, "upper_mark_eV": -4.3}}, "shares_within_0.3_eV_of_the_valence_band_top_percent": {"O 2p": 96, "La 4f": 1, "the rest": 3}, "shares_within_0.3_eV_of_the_conduction_band_bottom_percent": {"H 1s": 35, "O 2p": 13, "La 4f": 3, "La 5d": 1, "the rest": 49}, "shares_of_the_highest_filled_state_percent": {"O 2p": 97, "the rest": 2}, "shares_of_the_lowest_empty_state_percent": {"H 1s": 33, "O 2p": 10, "La 4f": 2, "the rest": 54}}, "ground_state": {"method": "r²SCAN", "program": "our DFT code", "energy_above_hull_meV_per_atom": 0, "magnetic_order": "none"}, "notes_on_the_results": {"notes": ["The rest of the states lies in shells that aren't named, such as most elements' outer s, or in no orbital, as between the atoms. At the conduction-band bottom it is so large that the named shells are a poor description. Most metals' empty p shells aren't projected on, so their neighbours' counts and shares take in part of that weight.", "The remaining notes are on the crystal's structure and ground state.", "The crystal's relaxation began in space group P1 with 14 atoms in the primitive cell, and ended within 0.03 Å of the higher symmetry of space group P6_3/m."]}, "run_times": {"this_property": ["Our DFT code, r²SCAN single point with density of states (14 atoms, 175 k-points, 1,500-point k-mesh for the density of states): 1.8 min on 16 vCPUs (Intel Xeon)."]}}